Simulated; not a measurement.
{"material": "amorphous SiO₂/largely crystalline HfO₂ with an oxide layer of 50% Ra and 50% Yb", "family": "dipole layers between amorphous silica and largely crystalline hafnia", "design": {"dopant": "Yb", "codopant": "Ra", "share": 50}, "added_cations_1e14_per_cm2": {"Ra": 3.63, "Yb": 3.63}, "method": "Learned potentials made this structure. NEP89 quenched the two films, and PET-MAD relaxed them, and then, with every mass set to 25 u, melted the middle of the stack at 5000 K, held it at 3200 K for 4.5 ps, cooled it to 1400 K in 9 ps and then to 100 K, and relaxed it. r²SCAN in VASP at 420 eV (PAW, Γ point, dipole correction) then relaxed it for up to 12 steps, towards 0.12 eV/Å. Atoms tagged 0 stayed where the potentials put them, and those tagged 2 moved as one body. A threshold shift is the vacuum step of a blank, which is the same stack with a layer of HfO₂, less this stack's. The learned potential is poor for open 4f shells, so it melted Lu in place of Yb, and only the DFT relaxation tells the two apart. There Yb is trivalent, with its 4f electrons held in the core, so their levels are left out of the gap. Our DFT code has no PAW file of Eu, Gd or Yb with 4f in the core, so VASP calculated these cells. The undoped ones are our DFT code's.", "check_against_measurements": "This method missed its check: for six elements, differences between mean shifts were 0.32 V off, where 0.25 was allowed and predicting no change gives 0.44. That supports a large change's direction, and not its size. The other quantities are unchecked. No measured shift was compared for Ra. No measured shift was compared for Yb.", "limits": "There is no silicon channel, gate metal or fixed charge, and the layer was put at the interface by hand. The potentials have no explicit long-range electrostatics. PET-MAD's energies favour large dipoles more than r²SCAN's do, so it probably exaggerates differences between layers. The slab's free faces can set its gap. The melt's height is fixed by an assumed volume for each oxide, which the added thickness mostly repeats.", "note": "This is one small glass. Its step scatters from glass to glass by 0.6 to 1.2 V, depending on the layer, so only the mean of many is a prediction. A state's shares are of its weight inside VASP's PAW spheres, and another division would give other shares.", "zero_of_the_shifts": "The blank only adds HfO₂ to HfO₂, which should shift nothing, yet its vacuum step lies 0.26 ± 0.05 V from that of the stack with no layer, for an unknown cause. So the zero of these shifts is unsure by about that much, and those from the blank were mostly more negative than the measured ones.", "threshold_shift_of_all_cells_V": {"mean": -0.791, "standard_error": 0.085, "cells": 128, "mean_from_the_stack_with_no_layer": -0.526}, "r2SCAN": {"vacuum_step_hafnia_less_silica_eV": -0.753, "slab_gap_eV": 3.841, "highest_filled_state_shares": {"O": 0.77, "Si": 0.0, "Hf": 0.02, "Ra": 0.07, "Yb": 0.15}, "lowest_empty_state_shares": {"O": 0.15, "Si": 0.0, "Hf": 0.85, "Ra": 0.0, "Yb": 0.0}, "threshold_shift_V": -0.198, "largest_force_left_eV_per_angstrom": 0.179, "dopants": {"Ra": {"effective_coordination_number": 5.75, "oxygen_bond_angstrom": 2.79, "share_of_its_oxygens_on_Si": 0.25, "share_of_its_oxygens_on_Hf": 0.7}, "Yb": {"effective_coordination_number": 4.56, "oxygen_bond_angstrom": 2.163, "share_of_its_oxygens_on_Si": 0.33, "share_of_its_oxygens_on_Hf": 0.6}}, "Si_O_Si_bridges": 45, "oxygens_on_one_Si": 6, "O_O_bonds": 0}, "structure_from_the_learned_potentials": {"cell_angstrom": [10.5, 10.5, 29.0], "elements": "O O O O Si O O Si O O O Si O O Si O O Si O O O O O O O O O O Si O Si O Si O O Si O Si O O O O Si O Si O O Si O O Si Si Si O O Si O O O O O Si Si O Si Si O Si Si Si O O O O O O O O O O Hf Hf Hf Hf Hf O Hf O O Hf Hf O O O O O O O O Hf O O O Hf Hf O Hf O O Hf Hf O Hf O O Hf O O O O O O Hf O O Hf Hf Hf O O Hf Hf Hf O Hf O O O O O O O O O O O Ra Ra Ra O O Yb O O Ra Yb Yb O Yb O O O", "tags": "010000101011000010001100101101100111011101101010101010001111111000110110212121212221211122121222221122121221111222212111122112112111222211111221111111111111111111", "positions_angstrom": [[1.927, 1.31, 7.418], [8.41, 9.581, 9.862], [3.949, 4.829, 5.647], [0.362, 1.265, 5.298], [1.901, 1.433, 5.786], [4.692, 8.739, 5.163], [7.154, 4.957, 12.726], [2.369, 4.428, 5.777], [1.743, 0.811, 11.637], [0.579, 6.617, 7.221], [1.32, 6.517, 11.342], [5.891, 4.953, 11.736], [9.398, 4.539, 6.998], [5.057, 4.369, 7.848], [8.849, 8.543, 5.843], [2.846, 0.21, 5.271], [0.471, 8.997, 11.851], [0.757, 1.27, 8.535], [10.086, 7.746, 5.122], [2.122, 8.178, 5.642], [8.905, 6.645, 13.973], [9.392, 5.574, 11.545], [7.41, 8.107, 5.21], [7.438, 3.297, 8.224], [5.193, 2.285, 9.2], [5.612, 6.641, 6.457], [4.929, 7.888, 9.267], [2.681, 8.889, 11.009], [5.364, 5.053, 6.417], [10.144, 2.304, 12.084], [3.675, 2.799, 12.427], [6.166, 9.104, 7.281], [8.04, 3.655, 6.746], [2.236, 3.26, 11.807], [0.185, 5.067, 9.342], [8.661, 8.159, 9.047], [9.86, 1.13, 7.73], [1.404, 9.938, 10.855], [4.418, 1.588, 11.586], [0.855, 2.396, 9.681], [2.357, 2.89, 5.224], [8.235, 10.271, 12.665], [8.763, 5.352, 13.024], [6.804, 4.389, 5.936], [1.016, 2.259, 11.311], [1.598, 4.3, 7.233], [6.412, 8.849, 11.367], [5.981, 8.136, 5.974], [6.858, 0.98, 10.945], [1.528, 5.65, 5.022], [5.354, 1.173, 10.322], [9.491, 1.085, 6.143], [6.015, 3.614, 8.894], [8.904, 10.156, 5.691], [3.611, 9.394, 7.469], [0.962, 7.053, 5.704], [4.677, 4.128, 12.477], [9.96, 7.495, 9.728], [7.392, 7.218, 9.519], [0.926, 10.336, 9.37], [6.3, 4.27, 10.338], [7.584, 9.999, 11.221], [6.051, 7.586, 10.38], [8.875, 8.168, 7.417], [4.966, 9.235, 8.36], [0.256, 5.11, 7.736], [5.46, 6.462, 11.376], [10.462, 6.171, 10.506], [3.306, 9.262, 5.87], [1.756, 7.925, 12.037], [4.991, 10.365, 9.492], [8.444, 2.309, 5.923], [2.608, 6.613, 23.915], [0.621, 8.483, 18.802], [2.604, 1.364, 23.918], [6.162, 0.304, 20.334], [6.105, 9.053, 23.974], [6.009, 2.722, 19.618], [4.352, 1.403, 21.964], [2.998, 7.882, 19.37], [9.606, 5.242, 22.444], [4.356, 2.656, 23.548], [0.857, 7.905, 23.546], [9.601, 4.426, 18.414], [7.854, 7.906, 23.546], [2.802, 2.711, 19.573], [1.07, 6.86, 19.855], [9.611, 0.302, 20.185], [7.855, 1.406, 21.963], [0.856, 2.655, 23.547], [0.793, 1.724, 19.784], [2.606, 9.054, 23.978], [6.095, 5.003, 16.218], [0.857, 4.127, 22.158], [0.852, 1.404, 21.962], [2.606, 3.805, 23.976], [9.604, 6.61, 23.916], [7.853, 6.655, 21.961], [2.784, 9.057, 16.53], [2.434, 9.642, 18.385], [6.104, 6.612, 23.916], [9.606, 3.801, 23.969], [2.572, 5.471, 20.337], [2.608, 10.492, 22.449], [9.6, 9.756, 18.194], [6.105, 1.363, 23.918], [6.105, 5.242, 22.445], [9.716, 4.976, 16.507], [9.669, 5.817, 20.135], [7.689, 6.84, 19.896], [4.422, 1.394, 19.853], [7.855, 9.379, 22.158], [6.106, 10.492, 22.448], [9.606, 9.05, 23.969], [6.106, 3.804, 23.973], [7.821, 1.632, 19.765], [4.353, 6.653, 21.959], [8.389, 8.354, 18.89], [6.171, 5.328, 20.301], [2.508, 0.24, 20.321], [4.367, 5.208, 18.386], [4.355, 4.126, 22.158], [4.355, 7.904, 23.546], [8.006, 3.111, 17.846], [7.744, 5.678, 18.225], [7.856, 2.656, 23.546], [7.218, 1.74, 16.195], [6.2, 4.225, 18.186], [4.356, 9.377, 22.159], [6.481, 0.023, 15.526], [2.51, 4.253, 18.285], [4.414, 6.53, 19.925], [9.607, 10.492, 22.446], [0.859, 9.378, 22.159], [2.606, 5.241, 22.446], [7.855, 4.128, 22.157], [7.94, 0.54, 18.002], [9.504, 2.869, 19.974], [0.714, 3.148, 18.163], [0.86, 0.501, 18.151], [7.158, 7.91, 15.665], [9.606, 1.36, 23.919], [0.855, 6.653, 21.961], [1.051, 5.707, 18.243], [9.729, 9.219, 16.272], [2.86, 4.006, 16.367], [3.983, 10.035, 14.254], [1.022, 7.214, 15.714], [5.964, 9.038, 17.628], [2.347, 7.856, 13.506], [3.518, 2.29, 13.943], [8.24, 9.435, 14.754], [5.917, 7.812, 19.846], [4.1, 0.288, 18.253], [0.622, 2.769, 15.346], [7.892, 5.994, 15.862], [4.784, 3.619, 15.296], [5.49, 2.598, 16.997], [8.274, 2.129, 13.155], [9.21, 4.034, 13.831], [8.868, 1.294, 15.022], [6.572, 2.602, 14.479]]}, "structure_after_r2SCAN": {"cell_angstrom": [10.5, 10.5, 29.0], "elements": "O O O O Si O O Si O O O Si O O Si O O Si O O O O O O O O O O Si O Si O Si O O Si O Si O O O O Si O Si O O Si O O Si Si Si O O Si O O O O O Si Si O Si Si O Si Si Si O O O O O O O O O O Hf Hf Hf Hf Hf O Hf O O Hf Hf O O O O O O O O Hf O O O Hf Hf O Hf O O Hf Hf O Hf O O Hf O O O O O O Hf O O Hf Hf Hf O O Hf Hf Hf O Hf O O O O O O O O O O O Ra Ra Ra O O Yb O O Ra Yb Yb O Yb O O O", "tags": "010000101011000010001100101101100111011101101010101010001111111000110110212121212221211122121222221122121221111222212111122112112111222211111221111111111111111111", "positions_angstrom": [[1.927, 1.31, 7.418], [8.398, 9.544, 9.775], [3.949, 4.829, 5.647], [0.362, 1.265, 5.298], [1.901, 1.433, 5.786], [4.692, 8.739, 5.163], [7.095, 5.286, 12.731], [2.369, 4.428, 5.777], [1.872, 0.754, 11.51], [0.579, 6.617, 7.221], [1.308, 6.449, 11.292], [5.872, 5.002, 11.744], [9.398, 4.539, 6.998], [5.057, 4.369, 7.848], [8.849, 8.543, 5.843], [2.846, 0.21, 5.271], [0.556, 8.956, 11.796], [0.757, 1.27, 8.535], [10.086, 7.746, 5.122], [2.122, 8.178, 5.642], [9.127, 6.682, 13.815], [9.332, 5.496, 11.411], [7.41, 8.107, 5.21], [7.438, 3.297, 8.224], [5.226, 2.307, 9.22], [5.612, 6.641, 6.457], [4.913, 7.876, 9.223], [2.703, 8.791, 10.83], [5.364, 5.053, 6.417], [10.356, 2.291, 12.169], [3.765, 2.725, 12.4], [6.166, 9.104, 7.281], [8.04, 3.655, 6.746], [2.386, 3.22, 11.692], [0.199, 5.02, 9.32], [8.646, 8.108, 9.03], [9.86, 1.13, 7.73], [1.462, 9.879, 10.768], [4.521, 1.523, 11.583], [0.847, 2.388, 9.675], [2.357, 2.89, 5.224], [8.356, 10.178, 12.543], [8.75, 5.402, 12.91], [6.804, 4.389, 5.936], [1.15, 2.217, 11.279], [1.598, 4.3, 7.233], [6.429, 8.81, 11.326], [5.981, 8.136, 5.974], [6.937, 0.944, 10.882], [1.528, 5.65, 5.022], [5.423, 1.165, 10.303], [9.491, 1.085, 6.143], [6.029, 3.645, 8.917], [8.904, 10.156, 5.691], [3.611, 9.394, 7.469], [0.962, 7.053, 5.704], [4.756, 4.066, 12.498], [9.948, 7.45, 9.694], [7.368, 7.171, 9.495], [0.91, 10.314, 9.317], [6.343, 4.302, 10.359], [7.619, 9.949, 11.153], [6.013, 7.552, 10.348], [8.875, 8.168, 7.417], [4.966, 9.235, 8.36], [0.256, 5.11, 7.736], [5.309, 6.446, 11.29], [10.455, 6.126, 10.466], [3.306, 9.262, 5.87], [1.833, 7.854, 11.928], [5.04, 10.37, 9.467], [8.444, 2.309, 5.923], [2.774, 6.425, 23.63], [0.782, 8.285, 18.534], [2.77, 1.176, 23.632], [6.32, 0.106, 20.065], [6.272, 8.866, 23.688], [6.183, 2.524, 19.422], [4.519, 1.216, 21.678], [3.143, 7.695, 19.161], [9.773, 5.054, 22.158], [4.522, 2.469, 23.262], [1.023, 7.718, 23.26], [9.768, 4.211, 18.202], [8.021, 7.718, 23.26], [2.973, 2.515, 19.336], [1.241, 6.686, 19.593], [9.771, 0.099, 19.935], [8.021, 1.218, 21.677], [1.022, 2.468, 23.261], [0.972, 1.527, 19.517], [2.773, 8.866, 23.692], [6.238, 4.784, 16.07], [1.024, 3.94, 21.872], [1.018, 1.217, 21.676], [2.772, 3.617, 23.69], [9.771, 6.422, 23.63], [8.019, 6.468, 21.675], [2.985, 8.822, 16.353], [2.579, 9.452, 18.153], [6.27, 6.425, 23.63], [9.772, 3.614, 23.683], [2.733, 5.28, 20.077], [2.774, 10.304, 22.163], [9.756, 9.557, 17.958], [6.272, 1.176, 23.632], [6.272, 5.054, 22.159], [9.887, 4.764, 16.31], [9.835, 5.602, 19.896], [7.852, 6.647, 19.625], [4.594, 1.216, 19.583], [8.022, 9.191, 21.872], [6.272, 10.305, 22.162], [9.773, 8.862, 23.683], [6.273, 3.616, 23.687], [7.986, 1.436, 19.507], [4.52, 6.466, 21.673], [8.582, 8.148, 18.666], [6.332, 5.125, 20.042], [2.664, 0.048, 20.073], [4.526, 4.997, 18.173], [4.522, 3.939, 21.873], [4.522, 7.716, 23.26], [8.155, 2.906, 17.686], [7.921, 5.462, 17.985], [8.023, 2.469, 23.261], [7.389, 1.499, 16.015], [6.364, 4.026, 18.008], [4.522, 9.189, 21.873], [6.736, -0.203, 15.268], [2.658, 4.081, 18.089], [4.573, 6.352, 19.658], [9.774, 10.304, 22.16], [1.026, 9.19, 21.874], [2.772, 5.054, 22.16], [8.022, 3.941, 21.871], [8.11, 0.345, 17.763], [9.68, 2.654, 19.736], [0.891, 2.968, 17.956], [1.014, 0.299, 17.904], [7.274, 7.62, 15.496], [9.772, 1.172, 23.633], [1.021, 6.465, 21.676], [1.216, 5.525, 18.018], [9.851, 8.999, 16.064], [3.004, 3.919, 16.176], [4.147, 9.818, 14.14], [1.176, 6.976, 15.59], [6.064, 8.878, 17.399], [2.506, 7.75, 13.346], [3.537, 2.18, 13.883], [8.399, 9.048, 14.551], [6.092, 7.583, 19.585], [4.213, 0.13, 18.012], [0.806, 2.726, 15.08], [8.035, 5.724, 15.67], [4.912, 3.423, 15.187], [5.653, 2.377, 16.845], [8.403, 1.998, 13.086], [9.049, 4.048, 13.709], [9.055, 1.262, 14.902], [6.675, 2.411, 14.31]]}, "run_times": ["melt and quench of 2 cells with the learned potential PET-MAD, 64 runs (162 atoms): 2,057 to 6,083 s each on 4 vCPUs (AMD EPYC, Intel Xeon).", "r²SCAN relaxation in VASP, 128 runs (162 atoms): 1,213 to 7,098 s each on 16 vCPUs (AMD EPYC, Intel Xeon).", "HSE06 single point in VASP, 4 runs (162 atoms): 1,849 to 2,240 s each on 16 vCPUs (AMD EPYC, Intel Xeon)."]}